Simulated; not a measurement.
{"property": "adsorption energy", "adsorbate": "Cl", "adsorbate_name": "chlorine atom", "adsorbate_formula": "Cl", "surface": "bare NiSi(010), in the setting Pnma, whose b is the shortest axis", "series": ["Adsorption of single atoms on bare NiSi(010), in the setting Pnma, whose b is the shortest axis, changing the element", "Adsorption of Cl on bare silicides and aluminides, changing the compound"], "definition": "The energy of the slab with one adsorbate, less those of the relaxed clean slab and the free adsorbate, so that a negative one means binding. It has no zero-point, thermal or spin–orbit term.", "method": "Plane-wave PAW DFT, with a dipole correction and Gaussian smearing of 0.2 eV, extrapolated to none. r²SCAN+rVV10 relaxed the slabs at a cutoff of 570 eV with a shifted 2×2 mesh, and their energies are single points with a shifted 3×3 mesh. rev-vdW-DF2, vdW-DF2 and RPBE each relaxed the lowest structure and its references again, with no search of its own (so a looser form may be lower in it) and with the slab scaled to its own lattice, at 510 eV (570 for vdW-DF2). The free adsorbate is in a box, at Γ with 0.01 eV of smearing. The DFT code's cutoffs are the middle of a smooth edge, and its single points have its search for lower electronic states. The slab's runs have no spin, and that with the adsorbate was tested for a magnetic state.", "slab": "The slab was cut from the bulk crystal, with 5 atomic layers. The lowest 2 are held at the bulk's places. Its cell has 40 Ni and 40 Si, and one adsorbate on one side, which is 0.89 per nm².", "search": "The learned potential PET-MAD with D3 and another learned potential proposed poses from 128 starts and 8 further moves. DFT took a few steps in 10 trials, and went on to relax 4. The search didn't look for reactions with the surface or for sites beneath it, which may lie lower. Starts were put in contact, so a barrier may lie between the gas and a structure here.", "known_errors": "This sort of face wasn't checked against measurements. On others r²SCAN+rVV10 mostly bound small adsorbates too strongly, with mean errors of 23% for atoms, radicals and CO on bare metals, 31% for other molecules there and 41% on bare conducting compounds. Against the RPA on its own structures, on Cu, Ru, Mo and TiN, r²SCAN+rVV10 bound molecules more strongly by 0.42 eV on average (44%, in 38 cases), and atoms and radicals by 0.45 eV (12%, in 17). rev-vdW-DF2 did so by 21% and 13%. In 70 random cases, two searches that were at least as thorough as this one differed by over 0.05 eV in five (by up to 1.2 eV, or about 50%), and in a sixth only one of them found a minimum with the molecule whole. So a lower structure is missed in a few per cent or more. In 25 cases, 1.3 to 2 times the area moved the energy by 0.02 eV on average (1%), and 0.19 at most. On ten metallic faces two more held layers moved CO's and O's energies by 0.06 eV on average (2%), and by 0.13 at most.", "notes": ["This five-layer slab takes a (1×2) distortion of up to 0.5 Å, which is calculated and not a measured one, and an adsorbate can change it.", "The energies here count from a higher, metastable form."], "doubts": ["Some of these results are doubtful; see the notes after them."], "adsorption_energy_eV": {"r²SCAN+rVV10": -3.91, "rev-vdW-DF2": -3.75, "vdW-DF2": -3.26, "RPBE": -3.43}, "the_same_from_half_of_Cl2_eV": {"r²SCAN+rVV10": -2.6, "rev-vdW-DF2": -2.34, "vdW-DF2": -2.13, "RPBE": -2.13}, "in_r²SCAN+rVV10": {"geometry": {"about": "A bond here is a distance within 0.4 Å of the sum of two covalent radii, or 0.3 Å with H.", "binding": "It is bonded to 1 Si of the surface.", "bonds_to_the_surface": {"adsorbate Cl to surface Si": {"ang": [2.09], "bond_index_ICOBI": [0.81]}}, "height_of_its_lowest_Cl_over_the_outermost_Ni_and_Si_ang": 2.09, "largest_move_in_the_slab_but_for_H_ang": {"Si": 0.12}, "shortest_distance_to_its_periodic_images_ang": 10.18}, "parts_of_the_energy_eV": {"straining_the_slab": 0.05, "joining_the_two_in_those_shapes": -3.96}, "rVV10's_term_within_the_whole_eV": -0.13, "bader_charges_e": {"net_on_the_adsorbate's_atoms": -0.78, "at_its_closest_bonds_before_and_after": {"surface Si": [0.27, 0.87]}}, "work_function_clean_and_covered_eV": [4.81, 4.96], "moments_muB": {"free_adsorbate": 1.0, "clean_slab": 0.0, "slab_with_the_adsorbate": 0.0, "of_which_on_the_adsorbate_by_hirshfeld": 0.0}, "vibrations": {"about": "Harmonic and unscaled. The slab is fixed but for atoms bonded to the adsorbate (unless 6.5 or more times as heavy as their partner), so some modes are partly the slab's. The zero-point change is with all of it fixed. The adsorbed list has only modes with over 12% of their kinetic energy on the adsorbate. Modes against the surface are rough, and those under 100 cm⁻¹ aren't listed.", "adsorbed_per_cm": [504], "change_of_zero_point_energy_on_adsorption_eV": 0.03}, "structure": {"about": "In Å, from the slab's nearest atom, with z along the outward normal.", "cell_ang": [[10.179, 0.0, 0.0], [0.0, 11.095, 0.0], [0.0, 0.0, 24.0]], "adsorbate": ["Cl 0.38 -0.68 1.94"], "nearest_atoms_of_the_slab": ["Si 0.00 0.00 0.00", "Si 2.55 -2.71 -0.15", "Ni -1.69 1.49 -0.15", "Ni 0.96 -1.62 -1.55", "Ni 0.87 2.25 -0.24", "Ni -1.57 -1.03 -1.46", "Si 1.86 0.59 -1.53", "Ni 0.84 -4.13 -0.13", "Si -2.53 -2.68 -0.10", "Ni 3.39 1.48 -0.15"]}}, "as_the_other_functionals_relaxed_it": {"rev-vdW-DF2": {"lattice_longer_by_percent": 0.9, "binding": "It is bonded to 1 Si of the surface. Within the slab 3 Ni–Si bonds formed.", "bond_from_its_Cl_to_Si_ang": 2.11, "clean_slab's_largest_move_from_r²SCAN+rVV10's_scaled_one_ang": 0.5}, "vdW-DF2": {"lattice_longer_by_percent": 4.0, "bond_from_its_Cl_to_Si_ang": 2.15, "clean_slab's_largest_move_from_r²SCAN+rVV10's_scaled_one_ang": 0.5}, "RPBE": {"lattice_longer_by_percent": 1.8, "bond_from_its_Cl_to_Si_ang": 2.12}}, "orbital_levels_from_the_vacuum_eV": {"about": "An empty level within 1.2 eV of the vacuum is left out.", "r²SCAN+rVV10": {"free_adsorbate": {"highest_filled": -8.41, "lowest_empty": -7.13}}}, "notes_on_the_results": {"doubts": ["In rev-vdW-DF2 an atom of the slab far from the adsorbate moved by 0.5 Å, so that value may depend on the size of the cell, and compare two forms of the slab."]}, "runs_below": "They are those on the slab with its adsorbate, and any that ran out of memory. The references' had like inputs, and are left out with their warnings. The first steps were stopped after six on purpose, which the DFT code can call a failure.", "run_times": ["relaxations with a learned potential, and not DFT (81 atoms): 8 s on one shared H100.", "search for poses with the learned potential PET-MAD-S 1.6.0 and D3 (81 atoms): 635 s on 16 vCPUs (AMD EPYC).", "r²SCAN+rVV10 first steps from several poses in the DFT code, 3 runs (81 atoms): 574 to 733 s each on 8 vCPUs (AMD EPYC, Intel Xeon).", "r²SCAN+rVV10 relaxation, 3 runs (81 atoms): 176 to 189 s each on 8 vCPUs (AMD EPYC).", "r²SCAN+rVV10 forces at displaced structures, for vibrations, in the DFT code, 2 runs (81 atoms): 773 to 1,110 s each on 8 vCPUs (AMD EPYC).", "r²SCAN+rVV10 single point (81 atoms): 832 s on 16 vCPUs (AMD EPYC).", "rev-vdW-DF2 relaxation (81 atoms): 116 s on 8 vCPUs (AMD EPYC).", "rev-vdW-DF2 single point (81 atoms): 94 s on 8 vCPUs (AMD EPYC).", "vdW-DF2 relaxation (81 atoms): 256 s on 8 vCPUs (AMD EPYC).", "vdW-DF2 single point (81 atoms): 142 s on 8 vCPUs (AMD EPYC).", "RPBE relaxation (81 atoms): 76 s on 8 vCPUs (AMD EPYC).", "RPBE single point (81 atoms): 97 s on 8 vCPUs (AMD EPYC)."]}